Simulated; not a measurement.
{"compound": "Ti(C10H18P3)2", "formula": "C20H36P6Ti", "g_per_mol": 510.2, "ligands_with_charges_guessed_from_their_bond_lengths": {"C10H18P3": "CC(C)(C)c1p[p-]c(C(C)(C)C)p1, bound by 2 C and 3 P"}, "crystal": "The start is a measured structure (at 173 K, Cloke et al., 1999, doi:10.1039/a905469c; COD 7115241). Some of its sites were disordered, and only one of each was kept. As it's used here, it's in C222_1 and is made of molecules, with 2 C20H36P6Ti in a primitive cell.", "method": "Plane-wave PAW DFT in VASP 6.6.1, at 520 eV, without spin–orbit coupling. rev-vdW-DF2 relaxed the crystal, with its cell and in its starting symmetry unless a mode at Γ proved clearly unstable, and the free molecule. r²SCAN-D4, r²SCAN+rVV10 and, in all but the dearest crystals, PBE0-D4 are single points on those structures. The compound is taken to stay this crystal and to evaporate whole: melting, other crystal forms, the loss of a ligand and decomposition weren't calculated, so a value doesn't show that it can be sublimed. Each molecule is in a cube that keeps it over 9 Å from its images, with a dipole correction. The crystal's k-mesh is 2×2×2 for its energies, in a primitive cell of 9.8×9.8×13.8 Å, and repeats over at least 10.5 Å for its relaxation. PBE0's exact exchange is cut off at 7 Å in both phases. No larger or smaller molecule was tried in the vapour. Its vibrations weren't calculated, so it has no vapour pressure, and the crystal's stability is untested.", "known_errors": ["In a check against measurements, rev-vdW-DF2 met our marks for enthalpies and temperatures, but missed our mark for changes between like compounds. They're mostly halides, carbonyls, cyclopentadienyls and β-diketonates, with no amide or alkoxide. Some vibrations, single points and gases' shapes were redone after its first scores.", "On 69 measured crystals the enthalpy's mean error was 13% in rev-vdW-DF2, 13% in r²SCAN-D4, 19% in r²SCAN+rVV10 and 11% in PBE0-D4, with biases of +8%, +3%, +17% and +3%. Part of that is the measurements', as two of one compound differ by 13% on average, in the 39 that have several. In rev-vdW-DF2 the change between 92 like pairs was off by 14 kJ/mol (81% of its mean size), with the right sign in 40 of the 53 changes of 10 kJ/mol or more.", "On 29, the kelvins at which a measured pressure is reached were off by 8%, 12%, 8% and 12%, in that order of methods, and the pressures by a mean 1.0, 1.6, 1.0 and 1.7 powers of ten. For the 16 metal-organics, hypothetical packings included, log10 of the calculated pressure over the measured one averaged +1.2, +1.9, +0.1 and +2.4, and 9 M(acac)3's entropies of sublimation were 12 to 20% too high, which r²SCAN+rVV10's high enthalpies offset.", "Hypothetical packings were off by 24% in 25 enthalpies and 15% in 6 temperatures, in rev-vdW-DF2. The worst temperature, ZrBr4's, was off by -44%.", "A second DFT program, our DFT code, repeated 44 early crystals' static energies on the same structures. It differed by a mean 1.5% in r²SCAN+rVV10, but was always lower in rev-vdW-DF2: by 4 to 7% for compounds with carbon, and by up to 18% for halides.", "In small crystals, 680 eV (six tested) or finer grids (five) moved the static energies by 0.6% at most. Another 3 Å on the least vacuum and the mesh's least repeat (eleven) moved them by up to 0.3%, or 2% in SbI3. A larger cell for the vibrations moved six crystals' entropies by up to 1.6%, and their lowest optical modes by up to 7%, but in 39 whose first cell had forces of over 0.04 eV/Å it moved the entropy by up to 6%, and in 17 of those a low mode by 10 to 58%. ", "For a random 30 early molecules of over 35 atoms, a longer search of the gas's shapes, from another seed, gained at most 0.6 kJ/mol (0.3% of the static energy). "], "spin": {"net_unpaired_electrons": "0", "about": "The lowest that was found in r²SCAN, for the molecule in its starting shape. It's held in both phases, with the crystal's molecules parallel.", "others_in_kJ_per_mol_above_it": {"2": 21}}, "sublimation": [{"change": "Ti(C10H18P3)2, crystal → Ti(C10H18P3)2, gas", "static_energy_kJ_per_mol": {"rev-vdW-DF2": 155.1, "r²SCAN-D4": 130.5, "r²SCAN+rVV10": 153.8, "PBE0-D4": 132.1, "range": "24.6 kJ/mol, 17% of their mean size"}, "enthalpy_at_298_K_kJ_per_mol_guessed_as_2RT_less": {"rev-vdW-DF2": 150.1, "r²SCAN-D4": 125.5, "r²SCAN+rVV10": 148.9, "PBE0-D4": 127.1, "range": "24.6 kJ/mol, 18% of their mean size"}}], "parts_of_the_first_static_energy_kJ_per_mol": {"parting_the_rigid_molecules_in_rev-vdW-DF2": 165.5, "their_relaxing_in_the_gas_in_rev-vdW-DF2": -10.4, "the_D4_term_of_r²SCAN-D4": 100.0, "the_D4_term_of_PBE0-D4": 160.2}, "in_rev-vdW-DF2": {"mean_bonds_Å": {"measured": {"Ti–P": 2.55, "Ti–C": 2.412}, "relaxed_crystal": {"Ti–P": 2.541, "Ti–C": 2.41}, "gas": {"Ti–P": 2.543, "Ti–C": 2.407}}, "crystal": {"density_g_per_cm3": 1.349, "short_contacts_between_molecules_Å": {"P···H": 2.82, "C···H": 2.77, "H···H": 2.36}, "space_group": "C222_1", "hall_symbol": "C 2c 2", "cell_Å_and_degrees": [11.392, 16.019, 13.768, 90.0, 90.0, 90.0], "fractional_sites": "Ti 0.5000 0.8347 0.2500; P 0.6040 0.7233 0.3382; P 0.7192 0.8071 0.2543; P 0.5794 0.9082 0.4072; C 0.3826 0.8451 0.5375; C 0.5409 0.7434 0.5801; C 0.3780 0.7000 0.4699; C 0.6796 0.0623 0.3069; C 0.8660 0.9827 0.3323; C 0.7679 0.9830 0.1688; C 0.4583 0.7732 0.4982; C 0.7464 0.9824 0.2792; C 0.5359 0.8021 0.4127; C 0.6810 0.9031 0.3119; H 0.3312 0.8230 0.6002; H 0.4365 0.8982 0.5622; H 0.3207 0.8679 0.4820; H 0.4891 0.7232 0.6437; H 0.5953 0.6905 0.5556; H 0.6004 0.7937 0.6034; H 0.4293 0.6458 0.4445; H 0.3260 0.6801 0.5334; H 0.3167 0.7184 0.4118; H 0.7299 0.1173 0.2826; H 0.5924 0.0646 0.2722; H 0.6676 0.0673 0.3862; H 0.9166 0.0386 0.3111; H 0.8536 0.9837 0.4117; H 0.9179 0.9269 0.3137; H 0.6841 0.9820 0.1286; H 0.8160 0.0401 0.1482; H 0.8205 0.9288 0.1455"}, "gas": {"Ti(C10H18P3)2": {"search": "The learned potential OrbMol-v2 relaxed 32 shaken starts, with any groups turned, and no other isomer tried. DFT relaxed the shape that it has in the crystal's start, and the potential's lowest. They ended within 0.3 kJ/mol.", "ligand_atoms_at_bonding_distance": "Ti has 4 C and 6 P", "dipole_D": 2.26, "structure_Å": "Ti -0.064 0.029 -0.258; P -0.664 1.946 -1.706; P -1.853 1.719 0.131; P -0.307 -1.506 -2.186; P 1.608 -1.608 -1.109; P 1.143 2.142 0.823; P -0.741 -2.324 0.787; C 3.495 1.939 -1.163; C 2.200 3.891 -2.062; C 2.059 1.654 -3.184; C 0.362 1.649 3.715; C -1.538 3.169 3.146; C -1.868 0.681 3.130; C -3.385 -1.052 -2.132; C -3.732 -1.832 0.213; C -3.107 -3.479 -1.573; C 1.317 -2.412 3.017; C 2.653 -3.676 1.325; C 3.069 -1.226 1.683; C 2.172 2.365 -1.825; C -0.875 1.813 2.817; C -2.892 -2.038 -1.060; C 1.985 -2.318 1.635; C 0.954 2.069 -0.923; C -0.507 1.835 1.319; C -1.381 -1.875 -0.788; C 0.964 -2.042 0.513; H 4.334 2.161 -1.842; H 3.675 2.478 -0.220; H 3.497 0.859 -0.951; H 3.053 4.160 -2.706; H 1.274 4.230 -2.552; H 2.301 4.433 -1.108; H 1.141 1.941 -3.721; H 2.919 1.925 -3.817; H 2.056 0.560 -3.060; H 0.049 1.623 4.771; H 0.901 0.715 3.495; H 1.069 2.485 3.594; H -1.807 3.207 4.214; H -0.852 4.003 2.930; H -2.453 3.316 2.552; H -1.441 -0.306 2.887; H -2.126 0.693 4.202; H -2.801 0.792 2.555; H -2.838 -1.171 -3.081; H -3.267 -0.010 -1.796; H -4.454 -1.228 -2.335; H -4.801 -1.949 -0.029; H -3.482 -2.566 0.994; H -3.579 -0.822 0.623; H -4.174 -3.651 -1.788; H -2.533 -3.658 -2.496; H -2.782 -4.215 -0.820; H 2.086 -2.592 3.786; H 0.787 -1.482 3.274; H 0.592 -3.239 3.065; H 3.385 -3.923 2.111; H 1.902 -4.480 1.282; H 3.179 -3.645 0.359; H 2.629 -0.234 1.879; H 3.793 -1.450 2.483; H 3.621 -1.164 0.732"}}}, "run_times": ["r²SCAN single point on a molecule, to choose its spin, in VASP, 2 runs (63 atoms): 115 to 169 s each on 16 vCPUs (AMD EPYC).", "rev-vdW-DF2 relaxation of a crystal and its cell in VASP (126 atoms): 1,323 s on 16 vCPUs (Intel Xeon).", "single points on a crystal, up to r²SCAN+rVV10, in VASP (126 atoms): 783 s on 16 vCPUs (AMD EPYC).", "single points on a crystal, up to PBE0, in VASP (126 atoms): 7,196 s on 16 vCPUs (AMD EPYC).", "rev-vdW-DF2 single point on a molecule in its crystal's shape, in VASP (63 atoms): 209 s on 16 vCPUs (Intel Xeon).", "a search of a molecule's shapes, with the learned potential OrbMol-v2 (63 atoms): 147 s on 8 vCPUs (AMD EPYC).", "rev-vdW-DF2 relaxation of a molecule in VASP, 2 runs (63 atoms): 1,352 to 1,815 s each on 16 vCPUs (AMD EPYC).", "single points on a molecule, up to r²SCAN+rVV10, in VASP (63 atoms): 918 s on 16 vCPUs (AMD EPYC).", "single points on a molecule, up to PBE0, in VASP (63 atoms): 416 s on 16 vCPUs (Intel Xeon)."]}